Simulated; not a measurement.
{"formula": "Y2In2SeS3", "space_group": "P3m1", "property": "infrared spectrum", "method": {"name": "r²SCAN+rVV10, from the harmonic vibrations at Γ and the Born charges, with the response to a field in r²SCAN", "program": "dft", "known_error": "In our tests of r²SCAN on 200 measured infrared and Raman lines of 41 crystals, half of the frequencies were within 1.6% and nine in ten within 7%, soft ones worst, but no intensity was compared with a measurement."}, "notes": ["By symmetry, the optical modes are 7A1 + 7E, seen in both Raman and infrared spectra.", "Only a few kinds of bond are examined in naming a mode's motion, so it may also stretch others.", "The lines are at their harmonic, transverse frequencies. Stability away from Γ wasn't calculated. Intensities are areas, averaged over directions and for a mole of the formula as it's written. A relative one has the largest as 100. Brackets give the direction of the field that is absorbed. Only the main shares of the kinetic energy are given."], "caution": "The crystal's structure or ground state is in some doubt; see the notes after the results.", "values": {"infrared_active_lines": 14, "strongest_line_cm-1": 194, "its_intensity_km_per_mol": 1444, "total_intensity_km_per_mol": 4287, "highest_polar_longitudinal_frequency_cm-1": 305, "lines": [{"frequency_cm-1": 34, "symmetry": "E (⊥ c)", "relative_intensity": 0, "raman_active": true, "kinetic_energy": "In 82%"}, {"frequency_cm-1": 43, "symmetry": "E (⊥ c)", "relative_intensity": 0, "raman_active": true, "kinetic_energy": "Y 49%, S 25%, In 17%"}, {"frequency_cm-1": 48, "symmetry": "E (⊥ c)", "relative_intensity": 11, "raman_active": true, "kinetic_energy": "In 62%, Y 21%"}, {"frequency_cm-1": 69, "symmetry": "A1 (∥ c)", "relative_intensity": 49, "raman_active": true, "kinetic_energy": "In 54%, Se 22%, S 18%"}, {"frequency_cm-1": 85, "symmetry": "A1 (∥ c)", "relative_intensity": 4, "raman_active": true, "kinetic_energy": "Y 45%, S 28%, In 16%"}, {"frequency_cm-1": 100, "symmetry": "A1 (∥ c)", "relative_intensity": 0, "raman_active": true, "kinetic_energy": "In 82%"}, {"frequency_cm-1": 139, "symmetry": "E (⊥ c)", "relative_intensity": 18, "raman_active": true, "kinetic_energy": "Se 63%, Y 31%", "motion": "stretches Y–Se"}, {"frequency_cm-1": 194, "symmetry": "E (⊥ c)", "relative_intensity": 100, "raman_active": true, "kinetic_energy": "S 68%, Y 32%", "motion": "stretches Y–S"}, {"frequency_cm-1": 201, "symmetry": "A1 (∥ c)", "relative_intensity": 3, "raman_active": true, "kinetic_energy": "Se 50%, Y 32%", "motion": "stretches Y–Se"}, {"frequency_cm-1": 210, "symmetry": "E (⊥ c)", "relative_intensity": 9, "raman_active": true, "kinetic_energy": "S 82%, Y 18%", "motion": "stretches Y–S"}, {"frequency_cm-1": 211, "symmetry": "E (⊥ c)", "relative_intensity": 48, "raman_active": true, "kinetic_energy": "S 90%", "motion": "stretches Y–S"}, {"frequency_cm-1": 244, "symmetry": "A1 (∥ c)", "relative_intensity": 53, "raman_active": true, "kinetic_energy": "S 52%, Y 42%", "motion": "stretches Y–S"}, {"frequency_cm-1": 270, "symmetry": "A1 (∥ c)", "relative_intensity": 0, "raman_active": true, "kinetic_energy": "S 98%", "motion": "stretches Y–S"}, {"frequency_cm-1": 298, "symmetry": "A1 (∥ c)", "relative_intensity": 0, "raman_active": true, "kinetic_energy": "S 64%, Y 35%", "motion": "stretches Y–S"}]}, "structure": {"cell": {"a": 3.983, "c": 15.096}, "sites": [["Y", "1a", 0, 0, 0], ["Y", "1a", 0, 0, 0.4925], ["In", "1b", "1/3", "2/3", 0.2438], ["In", "1c", "2/3", "1/3", 0.7508], ["Se", "1b", "1/3", "2/3", 0.6049], ["S", "1b", "1/3", "2/3", 0.9022], ["S", "1c", "2/3", "1/3", 0.1015], ["S", "1c", "2/3", "1/3", 0.3953]], "relaxed_in": "r²SCAN+rVV10", "starting_structure": "a calculated one from the Open Quantum Materials Database"}, "ground_state": {"method": "r²SCAN+rVV10", "program": "dft", "energy_above_hull_meV_per_atom": 87, "magnetic_order": "none"}, "notes_on_the_results": {"notes": ["The Born charges, as means over directions and each element's atoms, are 3.71 for Y, 2.46 for In, −2.91 for Se and −3.14 for S. A line's dipole needn't follow from the mean Born charges, since their principal values run from 1.90 to 3.67 for In.", "The remaining notes are on the crystal's structure and ground state.", "At its size, the gap in r²SCAN+rVV10 is typically 20 to 40% too narrow, by our tests, and can be under half the real one."]}, "run_times": {"this_property": ["r²SCAN+rVV10 finite-difference Γ-point phonons with their ground state (8 atoms, 98 k-points): 62 s on 16 vCPUs (Intel Xeon).", "r²SCAN DFPT permittivity and Born charges with their ground state (8 atoms, 98 k-points, further k-points of its own for the field's response): 33 s on 16 vCPUs (Intel Xeon).", "Together these used 25 vCPU-minutes."]}}